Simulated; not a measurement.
{"formula": "HfNb3O6", "space_group": "R-3", "property": "shifts of the vibrations at Γ with pressure", "method": {"name": "harmonic modes at Γ, from force constants by perturbation theory in r²SCAN, in cells with 2% less and more volume, with the shape and atoms relaxed", "program": "The DFT code, with our own scripts for the modes and their slopes", "known_error": "In our tests on 14 insulators without moments, half of 62 measured slopes, all under 10 cm⁻¹ per GPa, were met within 0.4, and nine in ten within 1.1."}, "notes": ["A Grüneisen parameter is −d ln ν/d ln V, and a slope is that times the frequency over the bulk modulus, both at zero pressure and 0 K.", "In our tests, two codes' Grüneisen parameters differed by up to 0.15 for lines above 170 cm⁻¹, and mostly by up to 0.4 for those from 90 to 150, and none under 90 was compared. For a line near 90 cm⁻¹ that pressure softens fast, they were −5.9 and −4.4.", "Polar modes are taken at their transverse frequencies.", "The values leave out spin–orbit coupling.", "The remaining notes are on the crystal's structure and ground state.", "The gap in r²SCAN is typically 20 to 30% too narrow, by our tests."], "structure": {"cell": {"a": 8.152, "c": 14.552}, "sites": [["Hf", "6c", 0, 0, 0.2246], ["Nb", "18f", 0.0212, 0.2101, 0.4226], ["O", "18f", 0.0223, 0.2041, 0.6726], ["O", "18f", 0.0818, 0.5043, 0.8306]], "relaxed_in": "r²SCAN", "starting_structure": "a guess, made by putting other elements into another crystal's structure, and relaxing or resizing it with learned potentials"}, "values": {"highest_mode_slope_cm-1_per_GPa": 6.4, "highest_mode_gruneisen_parameter": 1.23, "least_gruneisen_parameter_of_modes_from_50_cm-1": -0.78, "modes": [{"frequency_cm-1": 121, "symmetry": "Ag", "allowed_in": "Raman", "gruneisen_parameter": 0.1, "slope_cm-1_per_GPa": 0.1, "kinetic_energy_and_motion": "Hf 47%, Nb 37%, O 16%"}, {"frequency_cm-1": 123, "symmetry": "Eg", "allowed_in": "Raman", "gruneisen_parameter": 0.0, "slope_cm-1_per_GPa": 0.0, "kinetic_energy_and_motion": "Hf 72%, Nb 19%"}, {"frequency_cm-1": 133, "symmetry": "Ag", "allowed_in": "Raman", "gruneisen_parameter": 0.2, "slope_cm-1_per_GPa": 0.2, "kinetic_energy_and_motion": "Hf 37%, O 34%, Nb 29%"}, {"frequency_cm-1": 165, "symmetry": "Eu", "allowed_in": "infrared", "gruneisen_parameter": 0.8, "slope_cm-1_per_GPa": 0.9, "kinetic_energy_and_motion": "Hf 49%, Nb 42%"}, {"frequency_cm-1": 177, "symmetry": "Eg", "allowed_in": "Raman", "gruneisen_parameter": 0.76, "slope_cm-1_per_GPa": 0.9, "kinetic_energy_and_motion": "Nb 78%"}, {"frequency_cm-1": 177, "symmetry": "Au", "allowed_in": "infrared", "gruneisen_parameter": 0.2, "slope_cm-1_per_GPa": 0.2, "kinetic_energy_and_motion": "Hf 52%, Nb 44%"}, {"frequency_cm-1": 229, "symmetry": "Au", "allowed_in": "infrared", "gruneisen_parameter": 1.35, "slope_cm-1_per_GPa": 2.0, "kinetic_energy_and_motion": "Nb 80%"}, {"frequency_cm-1": 230, "symmetry": "Eg", "allowed_in": "Raman", "gruneisen_parameter": 0.9, "slope_cm-1_per_GPa": 1.4, "kinetic_energy_and_motion": "Nb 87%"}, {"frequency_cm-1": 231, "symmetry": "Ag", "allowed_in": "Raman", "gruneisen_parameter": -0.48, "slope_cm-1_per_GPa": -0.7, "kinetic_energy_and_motion": "O 58%, Nb 40%"}, {"frequency_cm-1": 240, "symmetry": "Eu", "allowed_in": "infrared", "gruneisen_parameter": -0.78, "slope_cm-1_per_GPa": -1.2, "kinetic_energy_and_motion": "O 77%, Nb 22%"}, {"frequency_cm-1": 259, "symmetry": "Eu", "allowed_in": "infrared", "gruneisen_parameter": 0.67, "slope_cm-1_per_GPa": 1.1, "kinetic_energy_and_motion": "Nb 62%, O 25%"}, {"frequency_cm-1": 268, "symmetry": "Eg", "allowed_in": "Raman", "gruneisen_parameter": 0.64, "slope_cm-1_per_GPa": 1.1, "kinetic_energy_and_motion": "Nb 49%, O 48%"}, {"frequency_cm-1": 280, "symmetry": "Au", "allowed_in": "infrared", "gruneisen_parameter": -0.37, "slope_cm-1_per_GPa": -0.7, "kinetic_energy_and_motion": "O 73%, Nb 26%"}, {"frequency_cm-1": 286, "symmetry": "Ag", "allowed_in": "Raman", "gruneisen_parameter": 0.8, "slope_cm-1_per_GPa": 1.5, "kinetic_energy_and_motion": "Nb 80%"}, {"frequency_cm-1": 296, "symmetry": "Eg", "allowed_in": "Raman", "gruneisen_parameter": 0.33, "slope_cm-1_per_GPa": 0.6, "kinetic_energy_and_motion": "O 59%, Nb 34%"}, {"frequency_cm-1": 306, "symmetry": "Eu", "allowed_in": "infrared", "gruneisen_parameter": 1.09, "slope_cm-1_per_GPa": 2.2, "kinetic_energy_and_motion": "Nb 93%"}, {"frequency_cm-1": 308, "symmetry": "Au", "allowed_in": "infrared", "gruneisen_parameter": 0.63, "slope_cm-1_per_GPa": 1.3, "kinetic_energy_and_motion": "Nb 64%, O 31%"}, {"frequency_cm-1": 336, "symmetry": "Ag", "allowed_in": "Raman", "gruneisen_parameter": 0.58, "slope_cm-1_per_GPa": 1.3, "kinetic_energy_and_motion": "Nb 64%, O 33%"}, {"frequency_cm-1": 367, "symmetry": "Au", "allowed_in": "infrared", "gruneisen_parameter": 1.38, "slope_cm-1_per_GPa": 3.3, "kinetic_energy_and_motion": "O 81%, Nb 19%; stretches Nb–O"}, {"frequency_cm-1": 378, "symmetry": "Eu", "allowed_in": "infrared", "gruneisen_parameter": 1.02, "slope_cm-1_per_GPa": 2.5, "kinetic_energy_and_motion": "O 88%; stretches Hf–O and Nb–O"}, {"frequency_cm-1": 388, "symmetry": "Eg", "allowed_in": "Raman", "gruneisen_parameter": 0.75, "slope_cm-1_per_GPa": 1.9, "kinetic_energy_and_motion": "O 93%; stretches Hf–O"}, {"frequency_cm-1": 401, "symmetry": "Ag", "allowed_in": "Raman", "gruneisen_parameter": 1.15, "slope_cm-1_per_GPa": 3.0, "kinetic_energy_and_motion": "O 74%, Nb 24%; stretches Nb–O"}, {"frequency_cm-1": 411, "symmetry": "Eu", "allowed_in": "infrared", "gruneisen_parameter": 0.66, "slope_cm-1_per_GPa": 1.8, "kinetic_energy_and_motion": "O 88%; stretches Nb–O"}, {"frequency_cm-1": 422, "symmetry": "Ag", "allowed_in": "Raman", "gruneisen_parameter": 1.44, "slope_cm-1_per_GPa": 4.0, "kinetic_energy_and_motion": "O 92%; stretches Hf–O"}, {"frequency_cm-1": 426, "symmetry": "Au", "allowed_in": "infrared", "gruneisen_parameter": 1.09, "slope_cm-1_per_GPa": 3.1, "kinetic_energy_and_motion": "O 86%; stretches Nb–O"}, {"frequency_cm-1": 433, "symmetry": "Eg", "allowed_in": "Raman", "gruneisen_parameter": 0.56, "slope_cm-1_per_GPa": 1.6, "kinetic_energy_and_motion": "O 78%, Nb 20%; stretches Nb–O"}, {"frequency_cm-1": 453, "symmetry": "Ag", "allowed_in": "Raman", "gruneisen_parameter": 0.7, "slope_cm-1_per_GPa": 2.1, "kinetic_energy_and_motion": "O 87%; stretches Nb–O"}, {"frequency_cm-1": 455, "symmetry": "Eg", "allowed_in": "Raman", "gruneisen_parameter": 0.44, "slope_cm-1_per_GPa": 1.3, "kinetic_energy_and_motion": "O 97%; stretches Nb–O"}, {"frequency_cm-1": 455, "symmetry": "Eu", "allowed_in": "infrared", "gruneisen_parameter": 0.57, "slope_cm-1_per_GPa": 1.7, "kinetic_energy_and_motion": "O 95%; stretches Nb–O"}, {"frequency_cm-1": 460, "symmetry": "Au", "allowed_in": "infrared", "gruneisen_parameter": 0.28, "slope_cm-1_per_GPa": 0.9, "kinetic_energy_and_motion": "O 99%; stretches Hf–O"}, {"frequency_cm-1": 516, "symmetry": "Eu", "allowed_in": "infrared", "gruneisen_parameter": 1.4, "slope_cm-1_per_GPa": 4.8, "kinetic_energy_and_motion": "O 97%; stretches Nb–O"}, {"frequency_cm-1": 530, "symmetry": "Ag", "allowed_in": "Raman", "gruneisen_parameter": 0.86, "slope_cm-1_per_GPa": 3.0, "kinetic_energy_and_motion": "O 94%; stretches Nb–O"}, {"frequency_cm-1": 542, "symmetry": "Eg", "allowed_in": "Raman", "gruneisen_parameter": 1.07, "slope_cm-1_per_GPa": 3.8, "kinetic_energy_and_motion": "O 97%; stretches Nb–O"}, {"frequency_cm-1": 546, "symmetry": "Au", "allowed_in": "infrared", "gruneisen_parameter": 1.12, "slope_cm-1_per_GPa": 4.0, "kinetic_energy_and_motion": "O 97%; stretches Nb–O"}, {"frequency_cm-1": 655, "symmetry": "Eg", "allowed_in": "Raman", "gruneisen_parameter": 2.06, "slope_cm-1_per_GPa": 8.9, "kinetic_energy_and_motion": "O 97%; stretches Nb–O and Hf–O"}, {"frequency_cm-1": 657, "symmetry": "Eu", "allowed_in": "infrared", "gruneisen_parameter": 2.02, "slope_cm-1_per_GPa": 8.8, "kinetic_energy_and_motion": "O 97%; stretches Hf–O and Nb–O"}, {"frequency_cm-1": 767, "symmetry": "Au", "allowed_in": "infrared", "gruneisen_parameter": 1.38, "slope_cm-1_per_GPa": 7.0, "kinetic_energy_and_motion": "O 98%; stretches Nb–O and Hf–O"}, {"frequency_cm-1": 789, "symmetry": "Ag", "allowed_in": "Raman", "gruneisen_parameter": 1.23, "slope_cm-1_per_GPa": 6.4, "kinetic_energy_and_motion": "O 98%; stretches Nb–O and Hf–O"}], "bulk_modulus_GPa": 152, "percent_change_of_axes_for_1_percent_of_volume": {"a": 0.32, "c": 0.37}}, "ground_state": {"method": "r²SCAN", "program": "dft", "energy_above_hull_meV_per_atom": 0, "magnetic_order": "none"}, "notes_on_the_results": {"notes": ["A separate calculation of its harmonic spectrum, by frozen waves, found no imaginary mode at its own wavevectors."]}, "run_times": {"this_property": ["r²SCAN relaxation in a fixed cell, 5 runs (20 atoms, 162 k-points): from 15 s (4 steps) to 25 s (5 steps) on 16 vCPUs (AMD EPYC), summing to 1.7 min.", "r²SCAN DFPT Γ-point phonons with their ground state, 3 runs (20 atoms, 80 k-points): 55 to 73 s each on 16 vCPUs (AMD EPYC), summing to 3.1 min.", "Together these used 77 vCPU-minutes."]}}